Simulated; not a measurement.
{"title": "Diffusion of Hf through β-W, by vacancies", "series": ["Guests in β-W, on the host's site", "Hf in elemental metals, on the host's site"], "method": "Plane-wave PAW DFT in our DFT code, in a neutral periodic cell of the ideal crystal, of fixed size, at 0 K, with no zero-point energy or spin–orbit coupling. The learned potentials PET-MAD-S 1.6 and PET-OMat-S 1.0 proposed starting structures, and give none of the values. r²SCAN relaxed them with quicker settings: a 2×2×2 k-mesh, a smearing of 0.2 eV, coarser grids, larger cores for a host's late metals, and plane waves that fade out around 390 eV. r²SCAN's energies are single points at those structures, on a 5×5×5 mesh (interpolated from a coarser one) with that cutoff at 390 eV and a search for lower electronic and magnetic states, and are extrapolated from a smearing of 0.1 eV to none. PBEsol, RPBE and optB86b-vdW gave single points on the coarse mesh, with spin only where r²SCAN has moments and with those structures stretched to each one's own lattice, and take r²SCAN's correction for the mesh.", "search": "As the barrier was high, each potential led a search of its own. In the one that is kept, the potential found 16 forms and tried 48 paths between them. Over both, r²SCAN made 42 relaxations, screened the saddles that could matter by single points, and made 18 climbing-image elastic bands, from bent starts. No saddle's vibrations were calculated. The search allows one vacancy, within 5.1 Å of the guest, and at most one host atom on a wrong site, so it leaves out clusters of vacancies. This is diffusion through the perfect lattice, while in a real film grain boundaries are often much faster.", "definitions": "The migration barrier is the highest saddle of the lowest path found on which the guest can travel without end, over the defect's lowest form. The pair has to travel as a whole, so the vacancy must also get round the guest, or leave it and come back. A binding energy is positive where the two attract. The activation energies are the highest saddle over the lone guest on its site, with and without the cost of making the vacancy, and hold at low temperature while few guests are paired. But where a vacancy costs less than the binding energy, most guests on these sites are paired in equilibrium, so the one with equilibrium vacancies counts from the pair, and equals the migration barrier. Clusters aren't allowed for. A guest that prefers another sort of site has to pay that difference too. A removed host atom joins the host. A relaxation volume is by how much the defect would swell a free crystal, and directions are on the conventional cell's three axes.", "known_errors": "Against measurements, the main method's activation energies were 7% off on average (0.23 eV, and at worst 32% too low, for Pt in Pt) for self-diffusion in 9 metals, and 6% off on average (0.22 eV, and at worst 17% too high, for Al in Zr) for 14 solutes in Ni, W, Ti and Zr. Differences between guests in one host were off by 0.28 eV, which is 74% of their mean size, and 10 of the 11 over 0.3 eV had the right sign. That misses our mark for the differences. The barrier wasn't checked apart from the other terms. In tests, a final mesh 1.6 times as dense moved 9 barriers by 0.01 eV on average (0.4% of their size, and 0.03 eV at most), and 21 vacancies' formation energies by 0.03 eV on average (1.4% of their size, and 0.13 eV at most). Cells of twice the size moved 14 barriers by 0.09 eV on average (3.0% of their size, and 0.39 eV at most), and 12 vacancies' formation energies by 0.07 eV on average (2.3% of their size, and 0.29 eV at most). VASP in our DFT code's place moved 7 barriers by 0.01 eV on average (0.3% of their size, and 0.02 eV at most), and 4 vacancies' formation energies by 0.01 eV on average (0.3% of their size, and 0.02 eV at most). The search can miss a lower path or form. Of 53 routes that a test searched again, twice as hard and with other potentials, 4 ended with a saddle or a resting form over 0.1 eV lower, and 2 with one that much higher, by up to 23% of the barrier. Binding energies are less sure in proportion. The denser mesh moved 7 of them by 0.03 eV on average (9% of their size, and 0.06 eV at most), and the larger cells moved 10 by 0.04 eV (10%, and 0.14 eV at most).", "host": {"name": "β-W", "structure": "A15 (the β phase)", "space_group": "Pm-3n (223)", "r²SCAN lattice constants, Å": [5.054, 5.054, 5.054], "r²SCAN bulk modulus, GPa": 314, "supercell": "128 sites, at least 14.29 Å from their images"}, "values": {"migration barrier, eV": {"r²SCAN": 3.75, "PBEsol": 3.53, "RPBE": 3.53, "optB86b-vdW": 3.45}, "vacancy's formation energy, eV": {"r²SCAN": 3.76, "PBEsol": 3.75, "RPBE": 3.47, "optB86b-vdW": 3.61}, "activation energy with equilibrium vacancies, eV": {"r²SCAN": 6.94, "PBEsol": 6.71, "RPBE": 6.43, "optB86b-vdW": 6.52}, "binding energy of the lowest pair, eV": {"r²SCAN": 0.57, "PBEsol": 0.57, "RPBE": 0.58, "optB86b-vdW": 0.54}, "activation energy at a fixed concentration of vacancies, eV": {"r²SCAN": 3.18, "PBEsol": 2.96, "RPBE": 2.96, "optB86b-vdW": 2.92}, "the path's highest hop that moves the guest": {"in which": "the guest moves 1.84 Å", "its top over the lowest pair, eV": {"r²SCAN": 0.45, "PBEsol": 0.34, "RPBE": 0.37, "optB86b-vdW": 0.34}}, "directions": "That barrier is for travel along [1 0 0] or any equivalent. A vacancy that goes further than 5.1 Å from the guest wasn't tried, and might open more directions at that barrier.", "migration barrier in all three dimensions (an upper bound), eV": {"r²SCAN": 4.01, "PBEsol": 3.77, "RPBE": 3.75, "optB86b-vdW": 3.69}, "agreement": "r²SCAN, PBEsol, RPBE and optB86b-vdW put the migration barrier from 3.45 to 3.75 eV, a spread of 8% of r²SCAN's value."}, "rates": {"about": "Each is log₁₀ of a rate in s⁻¹, as ν exp(−E/kT) with that functional's energy. ν is 3.1 THz, the frequency in a sine-shaped well of the limiting hop's r²SCAN height, length and mass. That leaves out the entropy and the number of equivalent hops, which can add two or more decades, and an error of 0.1 eV is 0.75 decades at 400 °C.", "one pair's passages over the highest saddle": {"100 °C": {"r²SCAN": -38.2, "PBEsol": -35.1, "RPBE": -35.2, "optB86b-vdW": -34.1}, "400 °C": {"r²SCAN": -15.6, "PBEsol": -13.9, "RPBE": -14.0, "optB86b-vdW": -13.4}, "800 °C": {"r²SCAN": -5.1, "PBEsol": -4.1, "RPBE": -4.1, "optB86b-vdW": -3.7}}, "one guest atom's, with equilibrium vacancies": {"100 °C": {"r²SCAN": -81.3, "PBEsol": -78.2, "RPBE": -74.3, "optB86b-vdW": -75.6}, "400 °C": {"r²SCAN": -39.5, "PBEsol": -37.8, "RPBE": -35.6, "optB86b-vdW": -36.4}, "800 °C": {"r²SCAN": -20.1, "PBEsol": -19.0, "RPBE": -17.7, "optB86b-vdW": -18.2}}}, "the lowest form, in r²SCAN": {"form": "The guest is on a site of W, 0.34 Å from its centre. Empty site: W (2.2 Å from the guest).", "guest's nearest atoms' distances, Å": {"W": [2.77, 2.77, 2.81, 2.99, 2.99, 3.02, 3.02, 3.02, 3.02, 3.22, 3.22, 3.22, 3.22]}, "guest's Bader charge, e": 1.49, "guest's Bader volume, Å³": 13.8, "guest's moment, μB": 0.0, "relaxation volume, Å³": -2.7, "atoms around the guest (x y z from it, Å)": "W -0.98 0.00 2.60; W -0.98 0.00 -2.60; W 2.81 0.00 0.00; W 1.59 -2.53 0.00; W 1.59 2.53 0.00; W -0.91 -2.58 1.29; W -0.91 2.58 1.29; W -0.91 -2.58 -1.29; W -0.91 2.58 -1.29; W 1.57 -1.26 2.51; W 1.57 1.26 2.51; W 1.57 1.26 -2.51; W 1.57 -1.26 -2.51"}, "the highest saddle, in r²SCAN": {"on a hop in which": "an atom of W moves 2.77 Å", "that atom's nearest atoms' distances, Å": {"W": [2.5, 2.56, 2.61, 2.71, 3.08, 3.12], "Hf": [2.85]}, "guest's nearest atoms' distances, Å": {"W": [2.58, 2.61, 2.83, 2.85, 2.85, 2.86, 3.05, 3.07, 3.08, 3.08, 3.11, 3.18, 3.22]}, "guest's Bader charge, e": 1.21, "guest's Bader volume, Å³": 13.0, "guest's moment, μB": 0.0, "relaxation volume, Å³": -1.6, "atoms around the guest (x y z from it, Å)": "W -2.57 0.03 -0.07; W 2.61 0.01 -0.03; W -1.27 0.02 2.52; W 1.29 2.54 -0.10; W 0.01 0.81 -2.73; W 1.31 -2.54 -0.02; W -1.23 -2.47 -1.30; W -1.24 -2.52 1.23; W 1.28 -1.24 2.51; W 1.27 1.30 2.49; W -1.24 2.57 1.25; W 1.38 -1.28 -2.57; W -1.32 2.65 -1.26"}, "path": {"about": "Energies here are r²SCAN's with the quicker settings, over form A, which is the lowest with the final ones. These hops can be repeated without end, and each round advances the guest by 2.53 Å along [1 0 0] on average.", "forms": {"A": {"energy, eV": 0.0, "form": "The guest is on a site of W, 0.34 Å from its centre. Empty site: W (2.2 Å from the guest)."}, "B": {"energy, eV": 0.99, "form": "The guest is on a site of W, 0.15 Å from its centre. Empty site: W (2.7 Å from the guest)."}, "C": {"energy, eV": 0.94, "form": "The guest is on a site of W, 0.01 Å from its centre. Empty site: W (3.1 Å from the guest)."}, "D": {"energy, eV": 0.63, "form": "The guest is on a site of W, 0.03 Å from its centre. Empty site: W (4.7 Å from the guest)."}}, "hops": [{"from": "A", "to": "B", "in which": "an atom of W moves 2.9 Å", "top, eV": 3.45}, {"from": "B", "to": "C", "in which": "an atom of W moves 2.77 Å", "top, eV": 3.74}, {"from": "C", "to": "D", "in which": "an atom of W moves 2.21 Å", "top, eV": 2.74}, {"from": "D", "to": "B", "in which": "an atom of W moves 2.66 Å", "top, eV": 3.26}, {"from": "B", "to": "A", "in which": "an atom of W moves 2.9 Å", "top, eV": 3.45}, {"from": "A", "to": "A", "in which": "the guest moves 1.84 Å", "top, eV": 0.41}]}, "run_times": ["r²SCAN relaxation of the perfect supercell, in our DFT code (128 atoms): 149 s on 16 vCPUs (AMD EPYC).", "r²SCAN single points at the full cutoff, on the fine mesh with a search for lower electronic states, and on the coarse mesh, in our DFT code, 2 runs (127 to 128 atoms): 1,585 to 1,845 s each on 16 vCPUs (AMD EPYC).", "single points in PBEsol, RPBE, optB86b-vdW, in our DFT code, 2 runs (127 to 128 atoms): 244 to 515 s each on 8 vCPUs (AMD EPYC, Intel Xeon).", "relaxations of a reference crystal or molecule in each functional, in our DFT code, 6 runs (1 to 8 atoms): 4 to 27 s each on 8 vCPUs (AMD EPYC, Intel Xeon).", "a search for forms and paths with the learned potential PET-OMat-S 1.0, which only proposes structures (127 atoms): 221 s on 8 vCPUs (Intel Xeon).", "a stretch of the search for the lowest path, which is many r²SCAN relaxations and elastic bands, in our DFT code, 2 runs (127 atoms): 291 to 390 s each on one H100.", "a search for forms and paths with the learned potential PET-MAD-S 1.6, which only proposes structures (127 atoms): 633 s on 8 vCPUs (AMD EPYC).", "r²SCAN single points at the full cutoff, on the fine mesh with a search for lower electronic states, and on the coarse mesh, in our DFT code, 6 runs (127 to 128 atoms): 42 to 56 s each on one H100.", "single points in PBEsol, RPBE, optB86b-vdW, in our DFT code, 2 runs (127 to 128 atoms): 13 to 36 s each on one H100.", "a search for single sites' forms with the learned potential PET-OMat-S 1.0, which only proposes structures, 2 runs (127 to 128 atoms): 88 to 519 s each on 4 vCPUs (AMD EPYC).", "r²SCAN relaxations of one site, in our DFT code, 2 runs (127 to 128 atoms): 448 to 580 s each on 8 vCPUs (AMD EPYC 9755, Intel Xeon)."]}